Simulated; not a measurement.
{"formula": "Ag4HgGe2S7", "space_group": "Cc", "property": "point defect", "of": {"defect": "Co on Ge's site", "site": ["Ge", "4a", 0.3487, 0.3291, 0.7844]}, "method": {"name": "DD-RSH-CAM supercell at one k-point, with the atoms held where r²SCAN left them after a search in PBEsol, and corrected for its size", "program": "VASP 6.6.1, with our DFT code for the band gap and the permittivities, and pydefect 0.10.1 for the correction", "known_error": "Only four levels of V to Ni in semiconductors were checked, which were 0.5 eV from measured ones on average and up to 1.2."}, "notes": ["The remaining notes are on the crystal's structure and ground state.", "r²SCAN puts Cu's and Ag's filled d levels too high, so such a compound's gap is typically 0.6 to 1.1 eV too narrow, and can close."], "caution": "Some of these results are doubtful; see the notes after them.", "values": {"stable_charges": null, "transition_levels": null}, "structure": {"cell": {"a": 17.621, "b": 6.818, "c": 10.585, "beta": 92.79}, "sites": [["Ag", "4a", 0, 0.1067, 0], ["Ag", "4a", 0.0644, 0.2815, 0.3645], ["Ag", "4a", 0.2144, 0.3136, 0.0716], ["Ag", "4a", 0.2775, 0.1711, 0.4555], ["Hg", "4a", 0.4293, 0.1648, 0.186], ["Ge", "4a", 0.1385, 0.179, 0.7119], ["Ge", "4a", 0.3487, 0.3291, 0.7844], ["S", "4a", 0.0495, 0.3299, 0.8215], ["S", "4a", 0.1074, 0.1254, 0.1683], ["S", "4a", 0.1638, 0.3384, 0.5404], ["S", "4a", 0.2439, 0.1703, 0.8556], ["S", "4a", 0.3147, 0.3594, 0.2522], ["S", "4a", 0.3902, 0.1855, 0.6122], ["S", "4a", 0.4342, 0.2882, 0.9418]], "relaxed_in": "r²SCAN", "starting_structure": "a calculated one from the Materials Project"}, "ground_state": {"method": "r²SCAN", "program": "our DFT code", "energy_above_hull_meV_per_atom": 3, "magnetic_order": "none"}, "notes_on_the_results": {"notes": ["Charges from +3 to −3 were calculated, in a supercell of 84 atoms whose images lie 10.6 Å apart. There, at one mean-value k-point, away from Γ, VASP relaxed 34 defect structures with PBEsol, and then, with r²SCAN, the best at each charge that the defect held. A relaxation stops, often at its first step in the second functional, once it is predicted to gain under 4 meV more in the first or 8 meV in the second, and that gain is counted. One that runs out of steps may have up to 50 meV left. The size correction (after Kumagai and Oba) uses a static permittivity of 11.6 to 14.5 by axis. Of two sites it is on the one that is lowest at a charge of −1, by 0.06 eV in PBEsol. Its other charges were started only there, and on another site its levels may differ.", "VASP then ran DD-RSH-CAM on five of the defect's structures and on the perfect cell, with the atoms held. Those are the states that were stable in r²SCAN or might become so, and the hybrid hasn't tested any other charge. The valence-band top is the perfect cell's highest level, moved by r²SCAN's step from its k-point to the true top, and the gap of 2.0 eV is DD-RSH-CAM's by our DFT code. These values leave out spin–orbit coupling, which hardly changes the ground state's gap. DD-RSH-CAM's share of exact exchange falls from 100% at short range to 14% at long range, which is the inverse of the crystal's electronic permittivity, and is half way between at 0.4 Å.", "Its levels in DD-RSH-CAM aren't settled, since at a charge of 0 a carrier has a wide orbital, which in so small a cell gains up to 0.2 eV too much by exchange with itself.", "Counting from the valence-band top, the study from r²SCAN's energies, in HSE06's gap of 1.6 eV, has (+1/0) at 0.30 eV; (0/−1) at 0.58 eV; (−1/−2) at 1.12 eV. That puts (+1/0) 1.33 eV, (0/−1) 1.05 eV and (−1/−2) 0.51 eV below HSE06's conduction-band bottom. Not all of that study's levels are settled.", "These further numbers aren't settled. By DD-RSH-CAM's own states, at +2, +1, 0, −1 and −2, (0/−1) lies 0.17 eV above the valence-band top, and (−1/−2) lies 0.45 eV above the valence-band top. The energy of so spread a hole depends on the cell. At its one k-point, the perfect crystal's highest filled level lies 0.16 eV below the valence-band top, and the hole gains up to 0.20 eV by exchange with itself."]}, "run_times": {"this_property": ["Our DFT code, r²SCAN DFPT permittivity and Born charges with their ground state (28 atoms, 45 k-points, 144-point k-mesh for the density and further k-points of its own for the field's response): 8.1 min on 16 vCPUs (AMD EPYC).", "Our DFT code, RPA@r²SCAN dielectric matrix at one q-point with its ground state (28 atoms, 3 k-points, 2,649 empty bands, 100 eV screening cutoff): 4.4 min on 16 vCPUs (AMD EPYC).", "Our DFT code, DD-RSH-CAM single point (28 atoms, 30 k-points): 9.1 min on 32 vCPUs (AMD EPYC).", "Our DFT code, DD-RSH-CAM's screened stand-in single point with band energies (28 atoms, 30 k-points, bands at 3 k-points): 9.4 min on 32 vCPUs (AMD EPYC).", "Our DFT code, HSE06 single point with band energies (28 atoms, 30 k-points, bands at 3 k-points): 9.1 min on 32 vCPUs (AMD EPYC).", "Our DFT code, r²SCAN single point with band energies (28 atoms, 30 k-points, bands at 4 k-points): 18 s on 16 vCPUs (AMD EPYC).", "Our DFT code, r²SCAN DFPT Γ-point phonons, permittivity and Born charges with their ground state (28 atoms, 45 k-points, 144-point k-mesh for the density and further k-points of its own for the field's response): 14 min on 16 vCPUs (AMD EPYC).", "Our DFT code, r²SCAN DFPT Γ-point phonons with their ground state (28 atoms, 162 k-points): 23 min on 16 vCPUs (AMD EPYC).", "pydefect, finite-size charge corrections, 43 runs: 2 to 4 s each on 4 vCPUs, summing to 1.8 min.", "Its runs, timed or not, include those on the perfect crystal, and the semilocal search for the defect's structures."]}}